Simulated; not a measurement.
{"formula": "Th2Co", "space_group": "C2/m", "property": "electric field gradients and quadrupole couplings", "method": {"name": "r²SCAN", "program": "dft", "known_error": "In our tests on 74 crystals, 83 quadrupole couplings of various elements lay typically 10% from the measured ones, and within 25% four times in five, though small ones can be far off."}, "notes": ["The gradients are for atoms at rest. Vzz is the tensor's principal value of largest size. A coupling is the size of eQVzz/h, for the isotope's tabulated quadrupole moment Q (Stone, IAEA, INDC(NDS)-0833, 2021). A site's number counts its element's sites in the structure's order.", "Spin–orbit coupling is left out, which can move the gradients at and beside Th. In our tests it moved some heavy elements' by next to nothing, and Bi's in Bi₂Se₃ by over half.", "We haven't compared a gradient at Th1 and Th2 with measurement, so the known error doesn't cover it.", "The remaining notes are on the crystal's structure and ground state.", "r²SCAN puts the magnetic metals Cr, Fe and Co too low in energy beside many of their compounds, so one that has been made can seem unstable, most of all where that element is among its competing phases."], "caution": "Some of these results are doubtful; see the notes after them.", "values": {"sites": {"Th1": {"Vzz_1e21_V_per_m2": -32.3, "asymmetry": 0.35, "isotope": "229Th", "quadrupole_coupling_size_MHz": 2431, "highest_NQR_line_MHz": 713}, "Th2": {"Vzz_1e21_V_per_m2": 9.32, "asymmetry": 0.77, "isotope": "229Th", "quadrupole_coupling_size_MHz": 701, "highest_NQR_line_MHz": 193}, "Co": {"Vzz_1e21_V_per_m2": -5.4, "asymmetry": 0.68, "Vzz_axis": "at 71° to its shortest bond (to Th)", "isotope": "59Co", "quadrupole_coupling_size_MHz": 54.8, "highest_NQR_line_MHz": 11.2}}}, "structure": {"cell": {"a": 11.745, "b": 3.663, "c": 8.647, "beta": 127.74}, "sites": [["Th", "4i", 0.0664, 0, 0.3553], ["Th", "4i", 0.3206, 0, 0.9061], ["Co", "4i", 0.355, 0, 0.3585]], "relaxed_in": "r²SCAN", "starting_structure": "a calculated one from the Alexandria database"}, "ground_state": {"method": "r²SCAN", "program": "dft", "energy_above_hull_meV_per_atom": 7, "magnetic_order": "none"}, "notes_on_the_results": {"notes": ["By Löwdin's projections, Co's d orbitals hold 7.93 electrons, and dxy + dx²−y² − (dxz + dyz)/2 − dz² is +0.02, with z along the axis of Vzz. These counts move charge from anions to cations, so they compare only between sites with like neighbours, and to about 0.03 electron. A positive imbalance makes Vzz more positive, but uneven p orbitals, which aren't counted, often outweigh it.", "At Th1 and Th2, a coarser mesh of k-points may change the gradient by up to a quarter, or by 0.04 × 10²¹ V/m² where it is small.", "The remaining notes are on the crystal's structure and ground state.", "Learned potentials relaxed some other structures of this formula and put them higher, and DFT didn't calculate them, so one may still be lower."]}, "run_times": {"this_property": ["r²SCAN single point with electric field gradients, 2 runs (6 atoms): 23 s (1,344 k-points) and 37 s (2,700 k-points) on 16 vCPUs (Intel Xeon).", "r²SCAN single point (6 atoms, 648 k-points): 74 s on 4 vCPUs (Intel Xeon).", "Together these used 21 vCPU-minutes."]}}